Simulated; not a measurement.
{"formula": "Cu2O", "space_group": "Cmcm", "property": "pair of antisites", "of": {"defect": "Cu and O on each other's sites", "ends_as": "another defect, in which an exchanged atom lies far from the site that it was given", "charge": 0}, "method": {"name": "r²SCAN supercell, relaxed in a fixed cell", "program": "dft", "known_error": "It wasn't checked against measurement; in seven tests a larger cell changed it by up to 0.34 eV, and may change it by more where the two atoms aren't neighbours or leave their sites."}, "notes": ["Those differ slightly, which adds to the error of any difference between the runs, and can by itself fail a check.", "Two nearby atoms of unlike elements, from among Cu and O, were exchanged in a supercell of 72 atoms that repeats every 10.0 Å, and all atoms were relaxed in the fixed cell.", "This functional tends to spread holes that may really be localised, with a distortion and a deep level, and no starting structure was made to localise one.", "Only the neutral defect was calculated, though in a crystal with a gap a charged one may cost less.", "An element's sites are numbered in the order in which the structure lists them.", "The remaining notes are on the crystal's structure and ground state.", "r²SCAN binds monovalent Cu in oxides too weakly against divalent Cu and the metal, by about 0.1 eV for each Cu atom in our test against measurement. So it makes Cu₂O unstable against CuO and Cu, though the real one is stable.", "r²SCAN puts Cu's and Ag's filled d levels too high, so such a compound's gap is typically 0.8 to 1.5 eV too narrow, and can close."], "caution": "Some of these results are doubtful; see the notes after them.", "structure": {"cell": {"a": 3.692, "b": 7.215, "c": 5.888}, "sites": [["Cu", "4a", 0, 0, 0], ["Cu", "4c", 0, 0.311, 0.25], ["O", "4c", 0, 0.8437, 0.25]], "relaxed_in": "r²SCAN", "starting_structure": "a calculated one from the Open Quantum Materials Database"}, "values": {"energy_to_exchange_two_nearby_atoms_eV": 1.37}, "ground_state": {"method": "r²SCAN", "program": "dft", "energy_above_hull_meV_per_atom": 120, "magnetic_order": "none"}, "notes_on_the_results": {"notes": ["The cheapest pair that stays exchanged is Cu1–O (3.42 Å), whose exchange takes 1.37 eV.", "The exchanged Cu ends 1.1 Å from the site that it was given, so the energy is that of what the swap turns into, and not of a plain pair of antisites. The distances that shorten by 0.4 Å or more, to under 3.6 Å, are 1 Cu–Cu from 2.94 to 2.43 Å, 2 Cu–O from 2.70 to 1.90 Å, 1 Cu–O from 3.42 to 1.93 Å, 2 Cu–Cu from 3.15 to 2.68 Å, 1 Cu–Cu from 3.58 to 2.68 Å, 2 Cu–Cu from 3.42 to 2.77 Å and 27 more, which may include new bonds. Besides, 3 O and 2 Cu move by 0.7 to 1.5 Å.", "It has a moment of 1.91 μB. The crystal's gap in r²SCAN is 0.72 eV, and the swap leaves 2.0 holes in the valence band or near it. Electrons or holes crowd the band of so small a cell, and an estimate of that, 0.03 eV, has been taken off the energy.", "A learned potential (PET-OMat) gave DFT its first guesses. It also pushed the atoms around this pair to look for other minima, and the lowest that it reached in that way led DFT to a higher form. Also relaxed: Cu1–O (3.42 Å) from a pushed guess, 0.36 eV higher; Cu2–O (1.86 Å), 0.83 eV higher. Cu1–O (1.85 Å) doesn't count, since on relaxing one of the two atoms goes back to its own site. The relaxation kept any symmetry that the pair has, which may be all that stops its atoms from going back.", "The remaining notes are on the crystal's structure and ground state.", "Another structure of this formula, a measured one (COD 9007497) in space group Pn-3m, lies 93 meV per atom below the crystal."]}, "run_times": {"this_property": ["The learned potential PET-OMat, relaxations of a supercell with an antisite pair, 2 runs (72 atoms): 63 s (1 defect position) and 79 s (2 defect positions) on 16 vCPUs.", "r²SCAN relaxation in a fixed cell, 9 runs (72 atoms, 12 k-points): from 83 s (5 steps) to 3.7 min (spin-polarised, 7 steps) on 16 vCPUs (AMD EPYC), summing to 20 min.", "r²SCAN single point, 12 runs (72 atoms, spin-polarised): from 66 s (12 k-points) to 4.7 min (45 k-points) on 16 vCPUs (AMD EPYC), summing to 27 min.", "r²SCAN single point, 2 runs (6 atoms): 14 s (144 k-points) and 16 s (540 k-points) on 4 vCPUs (AMD EPYC).", "r²SCAN single point (72 atoms, 12 k-points, spin-polarised): 11 min on 16 vCPUs (AMD EPYC).", "Together these used 16 vCPU-hours.", "Its runs, timed or not, include those on the perfect crystal."]}}